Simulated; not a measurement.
{"material": "amorphous Zn₆₁In₃₃W₆ oxide", "nominal_atomic_percent": {"In": 14.44, "O": 56.24, "W": 2.63, "Zn": 26.7}, "how_its_cells_were_made": "The learned potential PET-MAD-S 1.6 cooled 6 melts of about 102 atoms (starting temperature 2700 to 3100 K) at 59 to 68 K/ps, with its pressure corrected to DFT's, to 45% of their starting temperature, and then to 300 K in a few ps. VASP, in r²SCAN+rVV10 without spin, then relaxed each glass's atoms and volume at 0 K. Springs kept the hot anions from pairing. So fast a quench leaves more disorder than a real glass has, and the composition may really crystallise or unmix.", "cell": "Number 3 of 6. One cell's values scatter about the glass's.", "atoms_in_the_cell": {"In": 14, "O": 57, "W": 3, "Zn": 27}, "structure": {"method": "A learned potential's quench, last relaxed in r²SCAN+rVV10 by our DFT code.", "cubic_cell_side_angstrom": 10.922, "positions_angstrom": {"In": [[4.28, 9.51, 0.38], [3.23, 7.17, 6.08], [6.67, 4.67, 9.14], [6.45, 6.32, 0.85], [6.92, 0.35, 1.35], [10.2, 2.31, 2.48], [1.0, 4.93, 1.54], [6.44, 3.13, 3.72], [5.34, 1.45, 9.21], [1.61, 7.9, 10.42], [4.55, 3.54, 1.36], [2.34, 10.46, 8.37], [9.94, 0.22, 10.73], [10.41, 10.28, 5.4]], "O": [[4.01, 2.86, 10.25], [8.57, 3.12, 3.8], [2.9, 9.15, 6.73], [4.43, 3.88, 3.47], [5.64, 1.49, 4.77], [4.22, 0.37, 7.71], [0.64, 1.15, 0.85], [3.15, 5.21, 1.2], [0.54, 0.04, 7.14], [3.39, 8.78, 9.55], [6.98, 2.81, 10.0], [9.82, 8.64, 6.66], [9.95, 1.97, 9.5], [7.77, 10.13, 3.01], [2.55, 8.43, 1.32], [5.76, 1.88, 2.07], [6.05, 8.18, 10.64], [10.02, 3.95, 1.11], [5.24, 7.08, 2.39], [3.21, 0.28, 10.6], [6.62, 9.4, 8.12], [1.53, 3.59, 10.71], [8.51, 0.27, 5.63], [7.44, 5.05, 7.33], [6.51, 4.38, 1.73], [6.06, 10.77, 10.4], [4.32, 5.49, 5.55], [8.3, 9.76, 0.46], [5.76, 9.4, 5.21], [3.4, 7.97, 4.12], [0.78, 8.92, 4.53], [6.79, 5.21, 4.56], [1.74, 1.55, 9.09], [5.1, 10.14, 2.16], [1.41, 6.16, 6.18], [9.23, 8.02, 3.99], [8.71, 1.49, 1.19], [10.47, 9.24, 1.84], [9.99, 5.52, 5.37], [2.99, 2.05, 1.67], [7.98, 5.35, 10.59], [0.28, 6.54, 0.26], [5.05, 7.34, 7.26], [6.77, 1.58, 7.65], [0.9, 3.55, 3.35], [2.46, 6.26, 9.09], [1.25, 6.36, 3.07], [5.1, 5.64, 10.05], [9.71, 2.82, 6.98], [10.71, 1.15, 4.21], [8.18, 7.31, 1.62], [8.54, 7.81, 9.45], [10.35, 5.1, 8.74], [2.52, 2.59, 6.01], [8.75, 10.5, 9.01], [2.99, 0.5, 4.32], [0.57, 9.64, 9.73]], "W": [[8.85, 8.74, 2.44], [2.18, 1.76, 0.03], [7.4, 9.13, 9.75]], "Zn": [[3.19, 4.77, 10.13], [6.12, 5.97, 6.32], [10.68, 7.39, 5.53], [4.36, 7.16, 9.03], [9.23, 2.08, 5.32], [8.6, 5.08, 4.26], [4.06, 1.24, 5.96], [8.02, 3.5, 0.7], [1.05, 5.68, 7.98], [10.36, 9.44, 8.22], [2.56, 9.66, 4.83], [5.12, 5.73, 3.72], [1.08, 8.32, 2.71], [3.48, 3.87, 5.15], [6.83, 10.86, 4.7], [0.84, 5.09, 4.56], [10.55, 3.68, 10.11], [1.58, 1.91, 4.43], [8.32, 2.19, 8.53], [7.67, 10.85, 7.3], [9.57, 6.32, 10.27], [9.33, 4.75, 7.09], [4.95, 9.39, 6.96], [3.2, 6.84, 2.36], [4.31, 0.88, 2.99], [0.23, 1.82, 7.85], [5.14, 8.73, 3.55]]}}, "density": {"method": "The volume that VASP's r²SCAN+rVV10 gave after the learned potential's quench.", "known_error": "It was 4% from the measured density (root mean square) in 45 oxide glasses and dense films.", "g_per_cm3": 6.16}, "thermal_conductivity": {"method": "Calculated by the harmonic theory of Allen and Feldman, in r²SCAN+rVV10 without spin, by our plane-wave PAW DFT code. That relaxed the cell's atoms again at its volume, to 0.003 eV/Å, and found its force constants by perturbation theory, at 500 eV and Γ. They were interpolated to 4×4×4 wavevectors, with the long-ranged forces of the Born charges. A mode's diffusivity sums its couplings to the others by the heat flux, and we gave that sum's delta function a Gaussian's standard deviation of 0.92 meV, which is four spacings of the lower half of the modes. The modes have Bose–Einstein statistics, and the structure is frozen at every temperature. Anharmonicity, the long free paths of sound waves, any electrons' heat and a film's interfaces are left out.", "known_error": "It usually reads low, and it failed its check on films. For about 55 bulk oxide glasses at room temperature, it gave a median 0.8 of the measured value, and 0.65 to 1.1 for eight in ten. About a quarter of those were measured as diffusivities, which we multiplied by our own heat capacities. For 19 oxide and nitride films the median was 0.8 too, but that range was 0.5 to 1.6, and it predicted the changes between one laboratory's films no better than assuming none. In–Zn and In–Ga–Zn oxides read 0.45 to 0.75, and no oxide of Hf or Zr could be checked. Other temperatures are nearly unchecked, and the cold values can be much lower still, as Si₃N₄'s was at 100 K.", "at_300_k_w_per_m_k": 0.719, "along_x_y_and_z_at_300_k_w_per_m_k": [0.775, 0.708, 0.674], "by_temperature_w_per_m_k": {"100 K": 0.421, "150 K": 0.545, "200 K": 0.627, "250 K": 0.682, "300 K": 0.719, "400 K": 0.764, "500 K": 0.788, "600 K": 0.801}}, "dielectric_response": {"method": "Perturbation theory in r²SCAN+rVV10 by our DFT code, on a shifted 2×2×2 mesh, with the ions' part from the harmonic modes at Γ. One soft mode can dominate that part in a cell.", "known_error": "These weren't themselves checked against measurements. In 356 oxide cells both constants were a median 2% above those of a method in VASP, whose static constant erred by about 25% against measured oxides. That one was 1.6 to 1.8 times too high for five of nine films with much La or Zr, and only 0.4 to 0.6 of the four highest measured constants, those of Nb₂O₅, SrTa₂O₆, LaLuO₃ and a bismuth borate.", "electronic_dielectric_constant": 4.33, "static_dielectric_constant": 12.9, "mean_born_charges_e": {"In": 3.25, "O": -2.1, "W": 5.75, "Zn": 2.11}}, "run_times": ["r²SCAN+rVV10 relaxation, perturbation theory with a field and Allen–Feldman sums in our DFT code (101 atoms): 717 s on 16 vCPUs (AMD EPYC)."]}